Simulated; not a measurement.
{"formula": "Ba2AgO", "space_group": "P2_1/c", "property": "electric field gradients and quadrupole couplings", "method": {"name": "r²SCAN+rVV10", "program": "dft", "known_error": "In our tests on 74 crystals, 83 quadrupole couplings of various elements lay typically 10% from the measured ones, and within 25% four times in five, though small ones can be far off."}, "notes": ["The gradients are for atoms at rest. Vzz is the tensor's principal value of largest size. A coupling is the size of eQVzz/h, for the isotope's tabulated quadrupole moment Q (Stone, IAEA, INDC(NDS)-0833, 2021). A site's number counts its element's sites in the structure's order."], "caution": "Some of these results are doubtful; see the notes after them.", "values": {"sites": {"Ba1": {"Vzz_1e21_V_per_m2": 12.4, "asymmetry": 0.32, "isotope": "137Ba", "quadrupole_coupling_size_MHz": 70.8, "highest_NQR_line_MHz": 36.0}, "Ba2": {"Vzz_1e21_V_per_m2": -15.0, "asymmetry": 0.74, "isotope": "137Ba", "quadrupole_coupling_size_MHz": 85.8, "highest_NQR_line_MHz": 46.6}, "Ag": {"Vzz_1e21_V_per_m2": 7.09, "asymmetry": 0.6}, "O": {"Vzz_1e21_V_per_m2": -0.68, "asymmetry": 0.88, "Vzz_axis": "towards a neighbouring Ba", "isotope": "17O", "quadrupole_coupling_size_MHz": 0.418, "highest_NQR_line_MHz": 0.113}}}, "structure": {"cell": {"a": 9.592, "b": 7.039, "c": 7.18, "beta": 100.49}, "sites": [["Ba", "4e", 0.0464, 0.2483, 0.0165], ["Ba", "4e", 0.3389, 0.5794, 0.3274], ["Ag", "4e", 0.3744, 0.0733, 0.3814], ["O", "4e", 0.0815, 0.534, 0.2657]], "relaxed_in": "r²SCAN+rVV10", "starting_structure": "a calculated one from the Alexandria database"}, "ground_state": {"method": "r²SCAN+rVV10", "program": "dft", "energy_above_hull_meV_per_atom": 86, "magnetic_order": "none"}, "notes_on_the_results": {"notes": ["By Löwdin's projections, O's p orbital along the axis of Vzz holds 1.66 electrons, and the two across it 1.65 each on average. These counts move charge from anions to cations, so they compare only between sites with like neighbours, and to about 0.03 electron. In our tests an imbalance of under 0.2 electron followed the gradient poorly.", "At Ba1, Ba2 and Ag, a coarser mesh of k-points may change the gradient by up to a quarter, or by 0.04 × 10²¹ V/m² where it is small.", "Where the asymmetry is near 1, Vzz's sign and axis say little."]}, "run_times": {"this_property": ["r²SCAN+rVV10 single point with electric field gradients, 2 runs (16 atoms): 29 s (200 k-points) and 63 s (420 k-points) on 16 vCPUs (Intel Xeon).", "r²SCAN+rVV10 single point (16 atoms, 200 k-points): 51 s on 16 vCPUs (Intel Xeon).", "Together these used 38 vCPU-minutes."]}}